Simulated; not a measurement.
{"formula": "Sc2Mg3Zn3", "space_group": "Pm", "property": "plasma frequency and Fermi velocity", "method": {"name": "r²SCAN", "program": "The DFT code and BoltzTraP2 26.3.1", "known_error": "In our tests on 28 metals, its plasma frequencies missed the measured ones by 13% in the median and were mostly too high, most of all in the magnets Fe and FeSn, at 1.7 and 2.6 times the measured."}, "notes": ["BoltzTraP2 interpolated the bands from 1012 irreducible k-points. The sums over the Fermi surface are at 300 K, without spin–orbit coupling. The plasma frequency is Drude's, unscreened. All electrons are taken to have one mean free path λ, which isn't calculated. Correlations that make electrons heavier are left out."], "caution": "The crystal's structure or ground state is in some doubt; see the notes after the results.", "values": {"plasma_frequency_eV": 4.11, "rms_fermi_velocity_1e5_m_per_s": 5.23, "resistivity_times_mean_free_path_1e-16_ohm_m2": 16.2, "lowest_plasma_frequency_eV": 2.87, "highest_plasma_frequency_eV": 4.89, "resistivity_times_mean_free_path_along_best_axis_1e-16_ohm_m2": 11.7, "resistivity_times_mean_free_path_along_worst_axis_1e-16_ohm_m2": 29.4}, "structure": {"cell": {"a": 5.838, "b": 4.585, "c": 5.978, "beta": 109.21}, "sites": [["Sc", "1a", 0, 0, 0], ["Sc", "1b", 0.2817, 0.5, 0.7695], ["Mg", "1a", 0.4915, 0, 0.5263], ["Mg", "1a", 0.976, 0, 0.495], ["Mg", "1b", 0.7562, 0.5, 0.2113], ["Zn", "1a", 0.5058, 0, 0.0395], ["Zn", "1b", 0.2758, 0.5, 0.269], ["Zn", "1b", 0.7697, 0.5, 0.7083]], "relaxed_in": "r²SCAN", "starting_structure": "a calculated one from the Open Quantum Materials Database"}, "ground_state": {"method": "r²SCAN", "program": "dft", "energy_above_hull_meV_per_atom": 70, "magnetic_order": "none"}, "notes_on_the_results": {"notes": ["The plasma frequency is 4.89 eV along b, 4.30 at 2° from [10−1] and 2.87 along [101], with a root mean square of 4.11. On their own k-mesh, these sums have 0.45 states per eV and atom at the Fermi level.", "The resistivity times λ is 11.7 × 10⁻¹⁶ Ω m² along b, 15.3 at 2° from [10−1] and 29.4 along [101], with a harmonic mean of 16.2.", "The remaining notes are on the crystal's structure and ground state.", "The crystal's relaxation moved far from the starting structure."]}, "run_times": {"this_property": ["r²SCAN single point with band energies, 5 runs (8 atoms, 294 k-points): from 8 s (bands at 384 k-points) to 40 s (bands at 1,012 k-points) on 16 vCPUs, summing to 1.9 min.", "BoltzTraP2, band interpolation and Boltzmann transport, 3 runs (8 atoms, 6 bands): from 6 s (150 irreducible k-points) to 9 s (1,012 irreducible k-points) on 4 vCPUs (AMD EPYC), summing to 22 s.", "Together these used 32 vCPU-minutes."]}}